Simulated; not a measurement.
{"property": "XPS core-level shifts at a defect", "host": "4H-SiC", "formula": "SiC", "space_group": "P6_3mc", "defect": "C on a site of Si next to an interstitial H", "symbol": "C_Si–H_i(+1)", "charge": 1, "series": ["Core-level shifts of the host's atoms around an interstitial guest next to C on a site of Si in 4H-SiC"], "method": "Every value is calculated by DFT, and not measured, in the plane-wave PAW program VASP 6.6.1. The cell has 160 sites, on a lattice from r²SCAN in our DFT code, with one mean-value k-point, a cutoff of 410 eV and the PAW files C, H and Si_GW. The start is the lowest state of this charge in an earlier search of many sites, shapes and spins, in r²SCAN and HSE06. Its relaxation is in the meta-GGA r²SCAN, as a closed shell. That state's bonds, charges and core levels are used to choose at most three atoms, within 5.5 Å of the defect. On that structure, r²SCAN, the screened hybrid HSE06 and the GGA PBEsol give each one's binding energy as the difference of two total energies (ΔSCF), without and with a whole core hole. Its electron leaves the cell, the valence electrons relax, and the atoms and the other core electrons are held. The hole has no spin, and there is no spin–orbit coupling. Such an energy holds a constant of the PAW file, so only its shift is given, from a reference in the same supercell. Our own code aligns each cell with the perfect one by its far atoms' core levels, and takes out the potential of a charged defect's images, as Kumagai and Oba's point charges (Phys. Rev. B 89, 195205) in the crystal's calculated static permittivity. Bader charges are from critic2, with the smooth valence density summed in the whole density's basins, so they can differ from all-electron ones. The warm-ups start from neutral atoms' density, which in a charged cell draws a harmless warning from VASP's mixer (BRMIX).", "definitions": "A positive shift is to a higher binding energy. It's that between two peaks of one sample, with one Fermi level, in the limit of few defects. A defect that moves the Fermi level also moves all the peaks together, which isn't counted. A charged defect's own potential is counted, with no screening by free carriers or by a nearby defect of the other sign. The initial-state part is from the Kohn–Sham core level in the ground state, and the screening part is the rest, which is negative where the electrons screen the hole better than at the reference. The final state is the one that an SCF with a closed shell reached, and there are no satellites, widths or intensities. Few atoms lie beside a dilute defect, so a shift doesn't show that its peak could be seen. A small v is a vacancy.", "lab_check": "This method missed its lab check, whose mark was a mean miss of 25%. On 36 shifts of a host's atom with one or two known bonds changed, r²SCAN's mean miss was 0.63 eV, or 56% of the measured shifts' mean size (59% in HSE06 and 52% in PBEsol). Of the 34 that were measured at 0.3 eV or more, it gave 33 the right sign and 1 almost no shift, but it gave the smaller shift of Si–H in silicon the wrong sign. All are lines of O, C, Si, Ge or As, so no metal's line was checked, and none was measured at a lone defect in a bulk crystal. They are of the same bond at a surface, at an interface or in a film, where its strain, screening and charge differ. Our shift was too large in 13 of the 14 where our defect was charged (mostly O–H), and too small in 15 of the 22 where it was neutral. On 6 shifts between two forms of a guest, mostly in heavily doped or implanted samples, r²SCAN's mean miss was 2.55 eV (89%), with every sign right. Most of that miss is from two shifts in SiO₂ between forms of opposite charge, which it made about 2.5 times too large.", "known_error": "In our tests in r²SCAN, a cell about twice as large moved 35 shifts at 16 charged defects by a mean 0.02 eV (1.5% of their mean size) and at most 0.08, and 12 shifts at 6 neutral ones by a mean 0.04 eV (6%) and at most 0.15, at a deep defect in silicon. A cutoff of 600 eV with harder PAW files for the light elements moved 20 shifts by a mean 0.01 eV (0.7%). Like atoms' core levels in the perfect cells differ by up to 0.04 eV, and mostly by under 0.01, so a shift of under 0.1 eV means little. Searching 61 defects again, with three times the random moves, found a lower state at 7 of their 183 stable charges (4%).", "notes": ["H has no core level.", "In our tests on a few gas molecules, the frozen core of this PAW file for Si made Si 2p shifts about 10% larger than all-electron ΔSCF's in PySCF with bonds to F or Cl, and about 20% with bonds to O."], "lines": [{"line": "C 1s", "atom": "C3", "which": "a C that is bonded to H, and is on or near a site of its own, 1.1 Å from the nearest part of the defect", "neighbours_in_r²SCAN": "1 H at 1.09 Å and 3 Si at 1.85 to 1.86 Å", "Bader_charge_in_r²SCAN_e": -2.08, "against": "the line of C on the same kind of site in the perfect crystal", "shift_eV": {"r²SCAN": 0.15, "HSE06": 0.15, "PBEsol": 0.08}, "shift_from_the_mean_line_of_all_its_sites_eV": {"r²SCAN": 0.12, "HSE06": 0.12, "PBEsol": 0.06}, "agreement_between_methods": "The three methods don't settle the sign, as at least one is within 0.1 eV of zero. They span 0.07 eV, or 55% of their mean size.", "parts_in_r²SCAN_eV": {"initial_state": 0.06, "screening": 0.09}, "alignment_and_images_included_in_r²SCAN_eV": 0.27, "reference_sites_in_r²SCAN": [{"is_this_atom's": true, "share": 0.5, "neighbours": "4 Si at 1.88 to 1.90 Å", "Bader_charge_e": -2.73, "shift_from_the_mean_eV": -0.03}, {"share": 0.5, "neighbours": "4 Si at 1.89 Å", "Bader_charge_e": -2.73, "shift_from_the_mean_eV": 0.03}]}, {"line": "C 1s", "atom": "C2", "which": "of the C at and around the defect, the one with the largest initial-state shift, which is part of the defect itself, on no site of C's own or sharing one", "neighbours_in_r²SCAN": "3 C at 1.53 to 1.54 Å", "Bader_charge_in_r²SCAN_e": -0.03, "against": "the mean line of C's sites in the perfect crystal", "note": "With the hole the lowest empty level lies only 0.17 eV in r²SCAN and 0.13 eV in PBEsol above the highest filled one, at this k-point, and the far atoms feel only part of the charge that they do of a hole in the perfect crystal (63% in PBEsol). So some charge may have fallen towards that hole, or another final state may lie close by, and this shift is less sure.", "shift_eV": {"r²SCAN": 3.84, "HSE06": 4.18, "PBEsol": 3.51}, "agreement_between_methods": "The three methods agree on the sign. They span 0.67 eV, or 17% of their mean size.", "parts_in_r²SCAN_eV": {"initial_state": 4.44, "screening": -0.6}, "alignment_and_images_included_in_r²SCAN_eV": 0.27, "reference_sites_in_r²SCAN": [{"share": 0.5, "neighbours": "4 Si at 1.88 to 1.90 Å", "Bader_charge_e": -2.73, "shift_from_the_mean_eV": -0.03}, {"share": 0.5, "neighbours": "4 Si at 1.89 Å", "Bader_charge_e": -2.73, "shift_from_the_mean_eV": 0.03}]}, {"line": "Si 2p", "atom": "Si17", "which": "of the Si at and around the defect, the one with the largest initial-state shift, which is on or near a site of its own, 3.1 Å from the nearest part of the defect", "neighbours_in_r²SCAN": "4 C at 1.87 to 1.98 Å", "Bader_charge_in_r²SCAN_e": 2.7, "against": "the line of Si on the same kind of site in the perfect crystal", "shift_eV": {"r²SCAN": 0.55, "HSE06": 0.57, "PBEsol": 0.54}, "shift_from_the_mean_line_of_all_its_sites_eV": {"r²SCAN": 0.53, "HSE06": 0.55, "PBEsol": 0.52}, "agreement_between_methods": "The three methods agree on the sign. They span 0.03 eV, or 5% of their mean size.", "parts_in_r²SCAN_eV": {"initial_state": 0.59, "screening": -0.04}, "alignment_and_images_included_in_r²SCAN_eV": 0.26, "reference_sites_in_r²SCAN": [{"is_this_atom's": true, "share": 0.5, "neighbours": "4 C at 1.88 to 1.89 Å", "Bader_charge_e": 2.74, "shift_from_the_mean_eV": -0.02}, {"share": 0.5, "neighbours": "4 C at 1.89 to 1.90 Å", "Bader_charge_e": 2.73, "shift_from_the_mean_eV": 0.02}]}], "structure_in_r²SCAN": {"shape": "One H lies between the sites, with 1 C at 1.09 Å. One C lies 0.53 Å from a 4-fold site of Si, with 3 C at 1.53 to 1.54 Å and 1 H at 1.61 Å. Those two atoms are 1.61 Å apart. The site of Si that holds C is of kind 1 of 2, which has 4 C at 1.88 to 1.89 Å in the perfect crystal.", "largest_force_eV_per_Å": 0.04, "triplet_above_the_closed_shell_at_this_structure_and_k_point_eV": 1.62, "nearest_and_most_shifted_atoms": {"columns": "atom, x, y and z (Å from the defect's middle), Bader charge (e), and initial-state shift (eV; C 1s and Si 2p) from its own site in the perfect crystal, or for one of the defect's own atoms from its reference", "rows": ["H1 0.654 -0.380 -0.271 +0.03 –", "C2 -0.654 0.380 0.271 -0.03 +4.44", "C3 1.546 -0.890 -0.629 -2.08 +0.06", "C4 -0.301 1.704 -0.416 -1.80 +1.69", "C5 -1.630 -0.585 -0.416 -1.80 +1.70", "C6 -0.302 0.179 1.757 -1.82 +1.65", "Si7 1.381 -2.591 0.073 +2.76 +0.14", "Si8 2.937 0.104 0.071 +2.76 +0.12", "Si9 1.384 -0.798 -2.479 +2.75 +0.15", "Si10 -1.813 2.801 0.117 +2.72 +0.55", "Si11 -1.818 1.055 2.607 +2.71 +0.56", "Si12 -3.340 0.179 0.118 +2.72 +0.58", "C13 -0.179 0.105 -3.049 -2.73 +0.40", "Si14 -1.717 -2.486 0.118 +2.70 +0.59", "Si15 -0.240 -1.631 2.541 +2.69 +0.56", "Si16 1.300 1.031 2.540 +2.69 +0.56", "Si17 1.305 2.735 0.117 +2.70 +0.59", "Si18 -1.719 -0.712 -2.395 +2.69 +0.56"]}, "primitive_cell_Å": ["3.0779 0.0000 0.0000", "-1.5390 2.6655 0.0000", "0.0000 0.0000 10.0772"], "supercell_matrix": [[0, 4, 0], [2, -1, -1], [-5, -2, 0]], "nearest_image_Å": 12.3}, "run_times": ["r²SCAN relaxation in VASP, with core levels and a triplet's single point (161 atoms): 544 s on 16 vCPUs (AMD EPYC).", "r²SCAN relaxation of the perfect cell in VASP, with core levels and Bader charges (160 atoms): 369 s on 16 vCPUs (AMD EPYC).", "r²SCAN single point in VASP, and its Bader charges in critic2, 2 runs (160 to 161 atoms): 191 to 228 s each on 16 vCPUs (AMD EPYC).", "r²SCAN single points without a core hole and with each, in VASP, from a semilocal warm-up, 3 runs (160 to 161 atoms): 379 to 905 s each on 16 vCPUs (AMD EPYC).", "HSE06 single point without a core hole, in VASP, from a semilocal warm-up, 2 runs (160 to 161 atoms): 408 to 651 s each on 16 vCPUs (AMD EPYC).", "HSE06 single point with a core hole, in VASP, from a semilocal warm-up, 7 runs (160 to 161 atoms): 397 to 780 s each on 16 vCPUs (AMD EPYC).", "PBEsol single points without a core hole and with each, in VASP, from a semilocal warm-up, 3 runs (160 to 161 atoms): 191 to 355 s each on 16 vCPUs (AMD EPYC).", "PBEsol single point without a core hole, in VASP, from a semilocal warm-up (160 atoms): 72 s on 16 vCPUs (AMD EPYC)."]}